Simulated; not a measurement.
{"formula": "Ta5As4", "space_group": "I4/m", "property": "phonon-limited electrical resistivity", "method": {"name": "Harmonic phonons and their coupling to the electrons by linear response in PBEsol, with spin–orbit coupling, and then the Boltzmann equation, whose result our own script scales to the converged plasma energy", "program": "dft", "known_error": "In our tests on 16 heavy metals it gave 0.6 to 1.3 times the measured resistivities, and typically 0.85 times."}, "notes": ["The mesh of phonons stands for a supercell 17 Å wide. The electrons' smearing of 0.4 eV, with which the phonons were calculated, can hide a weak charge-density wave. For the sums over the Fermi surface, the phonons and their coupling were interpolated onto a much denser mesh.", "The resistivity that is given without an axis is the inverse of the conductivity's mean over directions, the mean free path is a mean too, and the plasma energy a root mean square.", "In our tests on 19 superconductors, which were without spin–orbit coupling, λ in PBEsol missed the value inferred from experiment by a factor of 1.4 on average.", "It's in PBEsol since we don't run r²SCAN's linear response with spin–orbit coupling."], "caution": "Some of these results are doubtful; see the notes after them.", "structure": {"cell": {"a": 9.837, "c": 3.446}, "sites": [["Ta", "2a", 0, 0, 0], ["Ta", "8h", 0.3054, 0.3686, 0], ["As", "8h", 0.0526, 0.2826, 0]], "relaxed_in": "r²SCAN", "starting_structure": "a measured one from the Crystallography Open Database"}, "values": {"resistivity_300K_microohm_cm": 54, "resistivity_by_axis_300K_microohm_cm": {"a": 72, "c": 36}, "resistivity_rise_300K_percent_per_K": 0.36, "resistivity_77K_microohm_cm": 8.1, "resistivity_of_8nm_wire_along_best_of_three_axes_300K_microohm_cm": 57, "current_weighted_mean_free_path_300K_nm": 6.0, "drude_lifetime_300K_fs": 14, "electronic_thermal_conductivity_by_wiedemann_franz_300K_W_per_m_K": 14, "plasma_energy_eV": 2.5, "plasma_energy_by_axis_eV": {"a": 2.2, "c": 3.0}, "root_mean_square_fermi_speed_1e6_m_per_s": 0.35, "states_of_both_spins_at_fermi_level_per_eV_per_atom": 0.35, "electron_phonon_coupling_lambda": 0.31, "transport_electron_phonon_coupling": 0.3, "phonon_energy_below_which_half_of_the_transport_coupling_lies_meV": 17, "phonon_energy_below_which_half_of_the_resistivity_at_77K_lies_meV": 15}, "ground_state": {"method": "r²SCAN", "program": "dft", "energy_above_hull_meV_per_atom": 0, "magnetic_order": "none"}, "notes_on_the_results": {"notes": ["The values aren't for the structure given, but for the one to which it relaxes again in PBEsol without spin–orbit coupling, where its volume is 2.6% smaller.", "In μΩ cm, the resistivity is 1207 times the transport coupling, λ_tr, over the square of the plasma energy in eV, times 0.95 for how fully 300 K excites the phonons, and times 0.98 for the rest: the current favours the states that scatter least, and the bands change within kT of the Fermi level. The rise with temperature and the value at 77 K are by Ziman's formula, which at 77 K lay 10 to 80% above the full Boltzmann equation in our tests.", "The wire is a square one along c, the best of three directions at right angles, whose walls scatter every electron diffusely. Wires in other directions may differ: in our two tests on cubic metals, they gave up to 7% more in NiAl, and about twice as much in ReO₃.", "The mean free path isn't scaled to the converged plasma energy, and its convergence with the mesh for the Fermi surface wasn't checked. With an eighth of the points on the mesh for the Fermi surface, the resistivity comes out within 1%, and the wire's differs by 1%. The full mesh's density of states is within 3% of the converged one. The phonons' own mesh wasn't refined."]}, "run_times": {"this_property": ["PBEsol single point, 2 runs (9 atoms): 5 s (81 k-points) and 10 s (625 k-points) on 4 vCPUs.", "PBEsol relaxation (9 atoms, 324 k-points, 6 steps): 46 s on 4 vCPUs (AMD EPYC 7R43).", "PBEsol+SOC DFPT electron–phonon coupling with its ground state, Boltzmann resistivity and Eliashberg equations (9 atoms, 192 k-points, 24-point q-mesh, 3,000-point fine k- and q-mesh): 38 min on 60 vCPUs (Intel Xeon).", "Together these used 38 vCPU-hours."]}}